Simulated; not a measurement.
{"formula": "RbKNaBr3", "space_group": "P2_1/m", "property": "refractive index and optical absorption", "method": {"name": "r²SCAN+rVV10 by independent particles, moved to HSE06's gap, without excitons, local fields, phonons or spin–orbit coupling", "program": "dft", "known_error": "In our tests on 54 crystals with direct gaps over 1.2 eV, it missed the refractive index measured below the gap by 3% on average, while Abbe numbers were about a quarter too high, and absorption near the edge was often only half the measured."}, "notes": ["The onsets rest on HSE06's gap, which is too narrow in such halides, and leave out excitons, which lower a real edge and so take back part of that error. In our tests on five, that gap lay from 1.5 eV under the measured edge of absorption to 0.3 above it.", "The remaining notes are on the crystal's structure and ground state.", "The gap of a halide in r²SCAN+rVV10 is typically 25 to 35% too narrow, by our tests."], "caution": "Some of these results are doubtful; see the notes after them.", "structure": {"cell": {"a": 7.956, "b": 4.498, "c": 11.653, "beta": 102.25}, "sites": [["Rb", "2e", 0.3484, 0.25, 0.3163], ["K", "2e", 0.7622, 0.25, 0.0523], ["Na", "2e", 0.1265, 0.25, 0.64], ["Br", "2e", -0.0474, 0.25, 0.8318], ["Br", "2e", 0.4417, 0.25, 0.8252], ["Br", "2e", 0.7727, 0.25, 0.4832]], "relaxed_in": "r²SCAN+rVV10", "starting_structure": "a calculated one from the Alexandria database"}, "values": {"refractive_index_at_long_wavelengths": 1.62, "electronic_permittivity": 2.64, "refractive_index_at_589_nm": 1.65, "birefringence_at_long_wavelengths": 0.006, "birefringence_at_589_nm": 0.006, "abbe_number": 37, "onset_of_direct_absorption_at_1_per_μm_eV": 5.32, "onset_above_band_gap_eV": 0.21, "onset_of_direct_absorption_at_10_per_μm_eV": 6.15, "direct_absorption_at_589_nm_per_μm": 0, "efficiency_of_an_ideal_solar_cell_0.5_μm_thick_by_direct_absorption_percent": 0.0}, "ground_state": {"method": "r²SCAN+rVV10", "program": "dft", "energy_above_hull_meV_per_atom": 30, "magnetic_order": "none"}, "notes_on_the_results": {"notes": ["Every transition is moved up by 0.65 eV, which makes the least direct gap 5.11 eV, as in HSE06. That is also its band gap.", "The transition across r²SCAN+rVV10's least direct gap, at Γ, is allowed: its Kane energy 2|p|²/m is 1.36 eV, as a mean over polarisations.", "Some polarisation reaches 1 per μm at 5.14 eV, and at 5.53 eV all of them do, a spread of 0.39 eV. The first polarisation lies perpendicular to the bc plane and the last along b, 90° apart.", "Up to 12 eV, the mean ε₂, smoothed by 0.1 eV, has peaks of 3.7 at 8.5 eV and 3.6 at 10.9 eV.", "Spin–orbit coupling, which is left out, narrows the band gap by 0.08 eV, and may move the onsets by as much.", "The remaining notes are on the crystal's structure and ground state.", "The crystal's relaxation moved far from the starting structure."]}, "run_times": {"this_property": ["HSE06 single point with band energies (12 atoms, 18 k-points, bands at 6 k-points): 7 s on 16 vCPUs (AMD EPYC).", "r²SCAN+rVV10 single point with independent-particle optics (12 atoms, 48 k-points, 24-point k-mesh for the optics, 118 bands, k·p interpolation between the k-points): 78 s on 4 vCPUs (Intel Xeon).", "r²SCAN+rVV10 single point with independent-particle optics (12 atoms, 48 k-points, 1 k-point for the optics, 33 empty bands): 55 s on 4 vCPUs (Intel Xeon).", "Together these used 11 vCPU-minutes."]}}